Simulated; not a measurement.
{"formula": "BaPdIn2Sn", "space_group": "I4mm", "property": "surface energy and work function", "of": {"face": "(0 0 1)", "terminations": ["Ba, with Sn at 1.12 Å beneath it as cut", "Pd, with 2 In at 1.31 Å beneath it as cut"]}, "method": {"name": "r²SCAN on a slab", "program": "dft", "known_error": "In our r²SCAN tests, work functions were 0.2 eV too low on average and up to 0.7 (37 faces of 16 crystals), and five elements' mean surface energies within 21% of measurement; compounds' are untested."}, "notes": ["The surface stress is rough: in our test on one face of a metal, it went from 0.8 to 1.9 N/m with the mesh and the thickness.", "The cut breaks 17.5 Ba–In (3.74 Å), 17.5 Ba–Pd (3.72 Å) and 4.4 Pd–Sn (2.69 Å) bonds per nm², for the two new faces together.", "The slab's two sides differ, so its energy and stress are their means, and any pair of numbers is in the order of the terminations.", "The slab is bare and stoichiometric. A learned potential (PET-OMat) chose its cut and starting positions, from which r²SCAN relaxed it, with its middle held. A reconstruction may have been missed, and no other thickness was tried.", "The values leave out spin–orbit coupling."], "values": {"mean_surface_energy_J_per_m2": 0.82, "work_function_eV": [2.18, 4.48], "mean_tensile_surface_stress_averaged_over_directions_N_per_m": 0.0, "outer_atoms_move_out_from_slab_middle_A": [{"Ba": -0.23}, {"Pd": -0.16}]}, "structure": {"cell": {"a": 4.775, "c": 11.898}, "sites": [["Ba", "2a", 0, 0, 0], ["Pd", "2a", 0, 0, 0.368], ["In", "4b", 0, 0.5, 0.2578], ["Sn", "2a", 0, 0, 0.594]], "relaxed_in": "r²SCAN", "starting_structure": "a calculated one from the Open Quantum Materials Database", "slab": {"atoms": 15, "thickness_A": 17.8, "surface_cell": {"a": 4.77, "b": 4.77, "gamma": 90.0}}}, "ground_state": {"method": "r²SCAN", "program": "dft", "energy_above_hull_meV_per_atom": 0, "magnetic_order": "none"}, "notes_on_the_results": {"notes": ["Another cut of this face gives 0.87 J/m², as the mean of its two sides."]}, "run_times": {"this_property": ["The learned potential PET-OMat, first guess at the structure, which DFT may not use (5 atoms): 12 s on 4 vCPUs (AMD EPYC).", "The learned potential PET-OMat, screening and relaxations of candidate slabs, 3 runs (at most 112 atoms): from 32 s (1 face) to 3.5 min (12 faces) on 16 vCPUs (AMD EPYC), summing to 4.7 min.", "r²SCAN relaxation in a fixed cell, 5 runs (cell with vacuum): from 42 s (15 atoms, 64 k-points, 5 steps) to 3.8 min (40 atoms, 24 k-points, 5 steps) on 16 vCPUs (Intel Xeon), summing to 10 min.", "r²SCAN single point, 7 runs: from 25 s (15 atoms, 144 k-points, cell with vacuum) to 3.8 min (40 atoms, 48 k-points, cell with vacuum) on 16 vCPUs (Intel Xeon), summing to 12 min.", "r²SCAN single point, 3 runs (5 atoms): from 98 s (1,584 k-points) to 2.6 min (1,472 k-points) on 4 vCPUs (Intel Xeon), summing to 6.5 min.", "Together these used 7.5 vCPU-hours.", "These runs were for 5 cuts of its faces together."]}}